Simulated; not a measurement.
{"formula": "Y3Ru2Zn3", "space_group": "Cmcm", "property": "orbital make-up of the electronic states", "method": {"name": "r²SCAN, with Löwdin's projections of the states", "program": "our DFT code", "known_error": "In our tests on 61 crystals, our DFT code and VASP agreed within 0.05 eV on a centre and 1 point on a share nine times in ten, but another choice of orbitals often changes a share by 10 to 60% of itself, and typically moves a centre by 0.1 eV, or by 0.3 for an early metal's d and 0.7 for a metal's p."}, "notes": ["Our DFT code projects the states on free atoms' orbitals, made orthogonal by Löwdin's method, and our own script averages over energy, so counts and shares are approximate.", "A shell's centre is the mean energy of the middle 80% of its filled states, over all its element's atoms, and its marks are the means around their 10% and 90% points. Its count includes its share of the bonds, so a formally empty shell has one too.", "In our tests against measurement (in arXiv:1505.05245 and arXiv:2007.11150), r²SCAN put the d states of Zn and Cd 1.6 to 3.2 eV too high.", "Energies are from the Fermi level, and states are counted down to −12 eV, or −17 for Y 4d and Zn 3d. A shell may have gaps between its marks, so its centre is a mean and needn't be a level. Weight in a distant band can pull a mark far out, and the centre too.", "Densities of states are of both spins, and are converged to about 5%, except beside narrow peaks and in dips. Those at the Fermi level are averaged over about 0.1 eV, so beside a steep edge they take in its tail.", "The rest of the states lies in shells that aren't named, such as most elements' outer s, or in no orbital, as between the atoms. Most metals' empty p shells aren't projected on, so their neighbours' counts and shares take in part of that weight.", "The d shell of Y is wide enough to take in part of the neighbours' states, so its weight in the filled states and at the Fermi level can be too high."], "values": {"filled_shells": {"Y 4d": {"electrons_per_atom": 2.2, "centre_eV": -1.98, "lower_mark_eV": -5.1, "upper_mark_eV": -0.3}, "Ru 4d": {"electrons_per_atom": 7.8, "centre_eV": -1.72, "lower_mark_eV": -3.4, "upper_mark_eV": -0.7}, "Zn 3d": {"electrons_per_atom": 9.9, "centre_eV": -7.22, "lower_mark_eV": -7.5, "upper_mark_eV": -7.1}}, "states_at_the_fermi_level_per_eV_per_atom": 0.57, "mean_states_per_eV_per_atom_in_ranges_from_the_fermi_level": {"−1.5 to 0 eV": 0.92, "−0.3 to 0 eV": 0.58, "0 to 0.3 eV": 0.57, "0 to 1.5 eV": 0.68}, "shares_at_the_fermi_level_percent": {"Y 4d": 46, "Ru 4d": 26, "Zn 3d": 1, "the rest": 27}, "states_at_the_fermi_level_per_eV_per_atom_of_its_element": {"Y 4d": 0.7, "Ru 4d": 0.6, "Zn 3d": 0.014}}, "structure": {"cell": {"a": 4.389, "b": 9.898, "c": 14.762}, "sites": [["Y", "4c", 0, 0.1228, 0.25], ["Y", "8f", 0, 0.4092, 0.1029], ["Ru", "8f", 0, 0.2882, 0.5941], ["Zn", "4c", 0, 0.8169, 0.25], ["Zn", "8f", 0, 0.1161, 0.0414]], "relaxed_in": "r²SCAN", "starting_structure": "a calculated one from the Alexandria database"}, "ground_state": {"method": "r²SCAN", "program": "our DFT code", "energy_above_hull_meV_per_atom": 48, "magnetic_order": "none"}, "notes_on_the_results": {"notes": ["Within 1.5 eV of the Fermi level the density of states, per eV and atom and averaged over about 0.1 eV, is highest (1.44) at −0.95 eV. It stays above half of that from −2.38 to −0.43 eV, which reaches beyond those 1.5 eV. Within 1.5 eV of the Fermi level it is lowest (0.55) at −0.10 eV."]}, "run_times": {"this_property": ["Our DFT code, r²SCAN single point with density of states (16 atoms, 243 k-points, 1,280-point k-mesh for the density of states): 81 s on 16 vCPUs (Intel Xeon)."]}}